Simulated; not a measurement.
{"formula": "CeSiO4", "space_group": "I4_1/amd", "property": "band gap", "method": {"name": "HSE06, without phonons or spin–orbit coupling, but for the values that name the coupling", "program": "dft", "known_error": "In our three tests on gaps that end in an empty f level, HSE06 without spin–orbit coupling lay 0 to 1.1 eV above the measured optical gap."}, "notes": ["HSE06's band edges were sought on its k-mesh, at points where the ground state's bands lie at or near their edges, and where its own levels pointed to a narrower gap. So a place that symmetry doesn't fix is usually taken from those bands, and is only rough.", "The change that spin–orbit coupling makes to the gap is from HSE06 made self-consistent with it.", "Coordinates of k are in the reciprocal axes of the conventional cell."], "values": {"band_gap_eV": 3.19, "gap_type": "indirect", "valence_top_at": "zone-boundary point k = (0.5, 0, 0.5)", "conduction_bottom_at": "zone-boundary point k = (1, 0, 0)", "least_direct_gap_eV": 3.23, "least_direct_gap_at": "near k = (0, 0, 0.2)", "band_gap_with_spin_orbit_eV": 3.09, "conduction_bottom_with_spin_orbit_at": "near k = (0, 0, 0.75)", "least_direct_gap_with_spin_orbit_eV": 3.15}, "structure": {"origin_choice": 2, "cell": {"a": 6.996, "c": 6.234}, "sites": [["Ce", "4a", 0, 0.75, 0.125], ["Si", "4b", 0, 0.25, 0.375], ["O", "16h", 0, 0.0712, 0.2066]], "relaxed_in": "r²SCAN", "starting_structure": "a measured one from the Crystallography Open Database"}, "ground_state": {"method": "r²SCAN", "program": "dft", "energy_above_hull_meV_per_atom": 22, "band_gap_eV": 1.85, "magnetic_order": "none"}, "run_times": {"this_property": ["HSE06 single point with band energies (12 atoms, 4×4×4 k-mesh, bands at 3 k-points): 36 s on 16 vCPUs (AMD EPYC).", "r²SCAN+SOC single point with band energies (12 atoms, 45 k-points, with a search for the band edges over many further k-points): 61 s on 16 vCPUs (AMD EPYC).", "HSE06+SOC single point with band energies (12 atoms, 4×4×4 k-mesh, bands at 3 k-points): 3.0 min on 16 vCPUs (AMD EPYC).", "Together these used 75 vCPU-minutes."]}}